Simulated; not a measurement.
{"formula": "Rb2NaAl2(PO4)3", "space_group": "P2_1/c", "property": "relaxed structure and formation energy", "method": {"name": "r²SCAN", "program": "dft", "known_error": "On oxides and halides in our tests, it missed measured formation enthalpies by 0.07 eV per atom and volumes by 1% on average. Its competing phases and elements may have used any of our builds. Put on one zero, their energies agreed within 0.13 meV per atom in nine of ten, but about one magnetic run in fifty ended in another state."}, "notes": ["A learned potential took the relaxation's first steps, and DFT finished it. No distortion of lower symmetry was looked for, except any that an order of spins or orbitals brings, so the crystal may be unstable against one.", "The hull is built from a list of measured and predicted phases of these elements, in the same method. Most of those were relaxed by a learned potential and then loosely by DFT, which in a few left the potential's cell as it was.", "A label such as Rb1 counts that element's sites, in the structure's order.", "Our list of phases has no other structure of this formula, so none was compared.", "The gap in r²SCAN is typically 20 to 30% too narrow, by our tests."], "structure": {"cell": {"a": 4.849, "b": 8.198, "c": 28.349, "beta": 90.62}, "sites": [["Rb", "4e", 0.2239, 0.1432, 0.4522], ["Rb", "4e", 0.2382, 0.0207, 0.8292], ["Na", "4e", 0.2802, 0.5524, 0.5462], ["Al", "4e", 0.232, 0.0302, 0.2928], ["Al", "4e", 0.3142, 0.1876, 0.6042], ["P", "4e", 0.1963, 0.6904, 0.4521], ["P", "4e", 0.2576, 0.6614, 0.1428], ["P", "4e", 0.2743, 0.2162, 0.7086], ["O", "4e", 0.0368, 0.128, 0.339], ["O", "4e", 0.0822, 0.0874, 0.7281], ["O", "4e", 0.1179, 0.2243, 0.0589], ["O", "4e", 0.1901, 0.2365, 0.1572], ["O", "4e", 0.2338, 0.508, 0.4587], ["O", "4e", 0.2546, 0.1249, 0.2363], ["O", "4e", 0.2683, 0.6763, 0.6179], ["O", "4e", 0.2805, 0.7098, 0.9947], ["O", "4e", 0.3127, 0.5244, 0.1048], ["O", "4e", 0.349, 0.7515, 0.9067], ["O", "4e", 0.4246, 0.659, 0.793], ["O", "4e", 0.4666, 0.6477, 0.1831]], "relaxed_in": "r²SCAN", "before_relaxation": {"source": "a calculated one from the Materials Project", "space_group": "P2_1/c", "cell": {"a": 4.912, "b": 8.336, "c": 28.729, "beta": 90.5}, "sites": [["Rb", "4e", 0.2272, 0.1435, 0.4525], ["Rb", "4e", 0.2373, 0.0208, 0.8291], ["Na", "4e", 0.2785, 0.552, 0.5469], ["Al", "4e", 0.2327, 0.0304, 0.2924], ["Al", "4e", 0.3109, 0.1856, 0.6046], ["P", "4e", 0.1985, 0.6926, 0.4517], ["P", "4e", 0.2571, 0.6603, 0.1433], ["P", "4e", 0.2739, 0.2151, 0.7091], ["O", "4e", 0.0345, 0.1284, 0.3378], ["O", "4e", 0.0785, 0.089, 0.7282], ["O", "4e", 0.1136, 0.2263, 0.0599], ["O", "4e", 0.1946, 0.2372, 0.1578], ["O", "4e", 0.2354, 0.5113, 0.4577], ["O", "4e", 0.2548, 0.1267, 0.2364], ["O", "4e", 0.2672, 0.6785, 0.6186], ["O", "4e", 0.2776, 0.7101, 0.9947], ["O", "4e", 0.3071, 0.5248, 0.105], ["O", "4e", 0.3538, 0.7476, 0.907], ["O", "4e", 0.4273, 0.6568, 0.7918], ["O", "4e", 0.4692, 0.6457, 0.1826]]}}, "values": {"formation_energy_eV_per_atom": -2.724, "energy_above_hull_meV_per_atom": 0, "cohesive_energy_eV_per_atom": 5.42, "band_gap_eV": 5.55, "gap_is_direct": true, "least_direct_gap_eV": 5.55, "density_g_per_cm3": 3.14, "volume_Å3_per_atom": 14.09, "magnetic_order": "none", "dimensions_of_bonding": 3, "is_polar": false, "nearest_neighbours_Å": {"P–O": 1.51, "Al–O": 1.74, "Na–O": 2.28, "Rb–O": 2.87}, "neighbours": {"Rb1": "11 O at 2.87 to 3.54 Å and 2 Na at 3.47 and 3.49 Å [1 more O at 3.82 Å]", "Rb2": "12 O at 2.99 to 3.68 Å [2 more O at 3.92 to 4.01 Å]", "Na": "6 O at 2.28 to 2.54 Å", "Al1": "5 O at 1.78 to 1.89 Å [AlO₅ trigonal bipyramid]", "Al2": "4 O (2 at 1.74 and 2 at 1.75 Å) [AlO₄ tetrahedron, angles 104 to 115°]", "P1, P2 and P3": "4 O at 1.51 to 1.58 Å", "O1, O6 and O9": "1 P at 1.52 to 1.58 Å, 1 Al at 1.74 to 1.81 Å (P–O–Al 136 to 147°) and 2 Rb at 2.95 to 3.33 Å", "O2, O11 and O12": "1 P at 1.52 to 1.53 Å, 1 Al at 1.81 to 1.89 Å (P–O–Al 137 to 145°) and 1 Rb at 3.01 to 3.27 Å", "O3": "1 P at 1.58 Å, 1 Al at 1.75 Å (P–O–Al 137°), 1 Na at 2.43 Å and 1 Rb at 3.26 Å", "O4 and O10": "1 P at 1.56 to 1.57 Å, 1 Al at 1.74 to 1.75 Å (P–O–Al 129 to 133°) and 2 Rb (1 at 2.99 to 3.16 and 1 at 3.50 to 3.54 Å)", "O5": "1 P at 1.52 Å, 3 Na (1 at 2.41, 1 at 2.51 and 1 at 2.54 Å) and 2 Rb at 3.00 and 3.68 Å", "O7": "1 P at 1.51 Å, 1 Na at 2.28 Å and 4 Rb at 3.09 to 3.51 Å", "O8": "1 P at 1.51 Å, 1 Na at 2.44 Å and 3 Rb (1 at 2.87, 1 at 2.94 and 1 at 3.15 Å)"}, "shortest_distances_of_other_pairs_Å": {"Na–Al": 3.42, "Na–Na": 3.5, "Rb–P": 3.55, "Rb–Al": 3.82}, "lowest_mixture_of_other_formulas": [{"formula": "Rb3Al2(PO4)3", "space_group": "Pnma", "share_of_atoms": 0.667, "formation_energy_eV_per_atom": -2.726, "structure_is_by_analogy": true}, {"formula": "Na3Al3(PO4)4", "space_group": "C2/c", "share_of_atoms": 0.217, "formation_energy_eV_per_atom": -2.747, "structure_is_by_analogy": true}, {"formula": "Na3Al(PO4)2", "space_group": "C2/c", "share_of_atoms": 0.117, "formation_energy_eV_per_atom": -2.619, "structure_is_by_analogy": true}], "energy_above_that_mixture_meV_per_atom": -5}, "notes_on_the_results": {"notes": ["Through its 6 O, Na shares edges with 2 Na and 2 P, and corners with 2 Na (Na–O–Na 156°), 1 Al and 2 P. Through its 5 O, Al1 shares corners with 5 P. Through its 4 O, Al2 shares corners with 1 Na and 4 P. Through its 4 O, P1 shares edges with 2 Na, and corners with 1 Na and 2 Al. Through its 4 O, P2 shares corners with 1 Na and 3 Al. Through its 4 O, P3 shares corners with 4 Al. That count leaves out Rb.", "The formation energy is relative to bcc Rb, bcc Na, fcc Al, black P (measured enthalpies usually start from red P or else from white P, which lies higher) and O₂ molecules.", "The relaxed crystal is itself among the listed phases, one from the Materials Project, and the Materials Project or the COD lists a sample in its space group.", "No moments survive from a start with parallel spins.", "The band gap is direct, at Γ."]}, "run_times": {"relaxation_and_ground_state": ["The learned potential PET-MAD, first guess at the structure, which DFT may not use (80 atoms): 24 s on 4 vCPUs (AMD EPYC).", "r²SCAN single point, 2 runs (80 atoms): 21 s (15 k-points, spin-polarised) and 39 s (36 k-points) on 16 vCPUs (AMD EPYC).", "r²SCAN relaxation (80 atoms, 15 k-points, 8 steps): 28 s on 16 vCPUs (AMD EPYC).", "r²SCAN single point with band energies, 2 runs (80 atoms, 15 k-points): 23 s (bands at 20 k-points) and 36 s (bands at 33 k-points) on 16 vCPUs (AMD EPYC).", "Together these used 41 vCPU-minutes."]}}